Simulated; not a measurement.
{"formula": "Ca2Rh3IrGe4", "space_group": "P-4m2", "property": "relaxed structure and formation energy", "method": {"name": "r²SCAN", "program": "dft", "known_error": "On alloys and other crystals with few anions or none in our tests, it missed measured formation enthalpies by 0.05 eV per atom and volumes by 1.5% on average. Its competing phases and elements may have used any of our builds. Put on one zero, their energies agreed within 0.13 meV per atom in nine of ten, but about one magnetic run in fifty ended in another state."}, "notes": ["A learned potential took the relaxation's first steps, and DFT finished it. No distortion of lower symmetry was looked for, except any that an order of spins or orbitals brings, so the crystal may be unstable against one.", "The values with spin–orbit coupling rest on a further run, with no atom moved. All the others leave it out.", "The hull is built from a list of measured and predicted phases of these elements, in the same method. Most of those were relaxed by a learned potential and then loosely by DFT, which in a few left the potential's cell as it was.", "In our tests the cohesive energies of 22 transition metals missed by 0.4 eV per atom on average, and a compound carries its elements' errors in proportion.", "The states at the Fermi level are averaged over about 0.1 eV.", "A label such as Rh1 counts that element's sites, in the structure's order.", "The formation energy is relative to fcc Ca, fcc Rh, fcc Ir and diamond Ge.", "Our list of phases has no other structure of this formula, so none was compared."], "structure": {"cell": {"a": 4.146, "c": 10.407}, "sites": [["Ca", "2g", 0, 0.5, 0.2507], ["Rh", "1a", 0, 0, 0], ["Rh", "1b", 0.5, 0.5, 0], ["Rh", "1c", 0.5, 0.5, 0.5], ["Ir", "1d", 0, 0, 0.5], ["Ge", "2g", 0, 0.5, 0.6242], ["Ge", "2g", 0, 0.5, 0.877]], "relaxed_in": "r²SCAN", "before_relaxation": {"source": "a guess, made by putting other elements into another crystal's structure, and relaxing or resizing it with learned potentials", "space_group": "P-4m2", "cell": {"a": 4.141, "c": 10.466}, "sites": [["Ca", "2g", 0, 0.5, 0.2513], ["Rh", "1a", 0, 0, 0], ["Rh", "1b", 0.5, 0.5, 0], ["Rh", "1c", 0.5, 0.5, 0.5], ["Ir", "1d", 0, 0, 0.5], ["Ge", "2g", 0, 0.5, 0.6242], ["Ge", "2g", 0, 0.5, 0.8771]]}}, "values": {"formation_energy_eV_per_atom": -0.837, "energy_above_hull_meV_per_atom": 0, "cohesive_energy_eV_per_atom": 5.15, "band_gap_eV": 0.0, "states_at_fermi_level_per_eV_per_atom": 0.27, "unenhanced_sommerfeld_coefficient_mJ_per_K2_per_mol_of_atoms": 0.63, "density_g_per_cm3": 8.09, "volume_Å3_per_atom": 17.89, "magnetic_order": "none", "formation_energy_with_spin_orbit_eV_per_atom": -0.831, "band_gap_with_spin_orbit_eV": 0.0, "states_at_fermi_level_with_spin_orbit_per_eV_per_atom": 0.27, "dimensions_of_bonding": 3, "is_polar": false, "nearest_neighbours_Å": {"Ir–Ge": 2.44, "Rh–Ge": 2.44, "Ca–Ge": 3.21}, "neighbours": {"Ca": "8 Ge (4 at 3.21 and 4 at 3.22 Å), 6 Rh (2 at 3.32 and 4 at 3.33 Å) and 2 Ir at 3.32 Å", "Rh1 and Rh2": "4 Ge at 2.44 Å, 4 Rh at 2.93 Å and 4 Ca at 3.33 Å", "Rh3": "4 Ge at 2.44 Å, 4 Ir at 2.93 Å and 4 Ca at 3.32 Å", "Ir": "4 Ge at 2.44 Å, 4 Rh at 2.93 Å and 4 Ca at 3.32 Å", "Ge1": "2 Rh at 2.44 Å, 2 Ir at 2.44 Å, 1 Ge at 2.63 Å and 4 Ca at 3.21 Å", "Ge2": "4 Rh at 2.44 Å, 1 Ge at 2.63 Å and 4 Ca at 3.22 Å"}, "lowest_mixture_of_other_formulas": [{"formula": "CaRh2Ge2", "space_group": "I4/mmm", "share_of_atoms": 0.5, "formation_energy_eV_per_atom": -0.867, "structure_is_from": "the Materials Project"}, {"formula": "CaRhIrGe2", "space_group": "I-4m2", "share_of_atoms": 0.5, "formation_energy_eV_per_atom": -0.807, "structure_is_from": "Alexandria"}], "energy_above_that_mixture_meV_per_atom": 0}, "notes_on_the_results": {"notes": ["The relaxed crystal is itself among the listed phases, one built by analogy with a form of La₂Rh₃IrGe₄.", "No lower state came from starting with parallel spins.", "Its electrons could fill whole bands, but these overlap the next by at least 1.78 eV."]}, "run_times": {"relaxation_and_ground_state": ["The learned potential PET-MAD, first guess at the structure, which DFT may not use (10 atoms): 12 s on 4 vCPUs (AMD EPYC).", "r²SCAN single point, 5 runs (10 atoms): from 11 s (196 k-points, light settings) to 24 s (196 k-points, spin-polarised, light settings) on 4 vCPUs (AMD EPYC), summing to 87 s.", "r²SCAN relaxation (10 atoms, 256 k-points, 6 steps): 14 s on 16 vCPUs (AMD EPYC).", "r²SCAN single point with band energies (10 atoms, 256 k-points, bands at 126 k-points): 15 s on 16 vCPUs (AMD EPYC).", "r²SCAN single point with density of states (10 atoms, 147 k-points, 1,176-point k-mesh for the density of states): 33 s on 4 vCPUs (AMD EPYC).", "r²SCAN+SOC single point with density of states (10 atoms, 147 k-points, 1,176-point k-mesh for the density of states): 39 s on 16 vCPUs (AMD EPYC).", "Together these used 27 vCPU-minutes."]}}